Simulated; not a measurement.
{"formula": "CoNiSi", "space_group": "Pnma", "property": "surface energy and work function", "of": {"face": "(1 0 0)", "termination": "Co, with Ni at 0.65 Å beneath it as cut"}, "method": {"name": "r²SCAN on a slab", "program": "dft", "known_error": "In our r²SCAN tests on four faces of Fe and Ni, work functions were 0.25 to 1.0 eV too low, and Fe's mean surface energy matched measurement; other magnets' are untested."}, "notes": ["The slab was started in the crystal's magnetic order, and no other was tried at the face.", "The surface stress is rough: in our test on one face of a metal, it went from 0.8 to 1.9 N/m with the mesh and the thickness.", "The moments are sizes, for each element's outermost atoms, however deep those lie. Each is within a sphere whose radius is about 0.4 of its atom's shortest bond, so a change in that bond at the face changes the value by that alone.", "The cut breaks 23.1 Co–Ni (2.63 to 2.67 Å), 15.4 Co–Si (2.32 to 2.33 Å), 15.4 Ni–Si (2.31 to 2.65 Å), 7.7 Co–Co (2.51 Å) and 7.7 Ni–Ni (2.64 to 2.66 Å) bonds per nm², for the two new faces together.", "The slab is bare and stoichiometric. A learned potential (PET-OMat) chose its cut and starting positions, from which r²SCAN relaxed it. A reconstruction may have been missed, and no other thickness was tried.", "The remaining notes are on the crystal's structure and ground state.", "r²SCAN puts the magnetic metals Cr, Fe and Co too low in energy beside many of their compounds, so one that has been made can seem unstable, most of all where that element is among its competing phases.", "r²SCAN can give a metal moments that are too large, or that the real one lacks, and can choose the wrong order."], "caution": "The crystal's structure or ground state is in some doubt; see the notes after the results.", "values": {"surface_energy_J_per_m2": 2.12, "work_function_eV": 4.41, "tensile_surface_stress_averaged_over_directions_N_per_m": 0.2, "outer_atoms_move_out_from_slab_middle_A": {"Co": -0.22}, "moment_within_spheres_of_topmost_atoms_μB": {"Co": 1.61}, "their_moment_within_spheres_in_the_crystal_μB": {"Co": 1.2}}, "structure": {"cell": {"a": 4.907, "b": 3.7, "c": 7.031}, "sites": [["Co", "4c", 0.0405, 0.25, 0.2119], ["Ni", "4c", 0.1727, 0.25, 0.561], ["Si", "4c", 0.2077, 0.25, 0.8875]], "relaxed_in": "r²SCAN", "starting_structure": "a calculated one from the Materials Project", "slab": {"atoms": 72, "thickness_A": 14.7, "surface_cell": {"a": 7.4, "b": 7.93, "gamma": 117.6}}}, "ground_state": {"method": "r²SCAN", "program": "dft", "energy_above_hull_meV_per_atom": 6, "magnetic_order": "antiferromagnetic", "kind_of_order_is_decided_in_this_method": false}, "notes_on_the_results": {"notes": ["The remaining notes are on the crystal's structure and ground state.", "The magnetic order is undecided, since the lowest states are too close to rank with confidence."]}, "run_times": {"this_property": ["The learned potential PET-OMat, first guess at the structure, which DFT may not use (24 atoms): 11 s on 4 vCPUs (Intel Xeon).", "The learned potential PET-OMat, screening and relaxations of candidate slabs, 4 runs: from 11 s (at most 107 atoms) to 2.4 min (at most 96 atoms, 1 face) on 16 vCPUs, summing to 5.2 min.", "r²SCAN relaxation in a fixed cell (72 atoms, 24 k-points, spin-polarised, cell with vacuum, 5 steps): 4.8 min on 16 vCPUs (AMD EPYC).", "r²SCAN single point, 3 runs (spin-polarised): from 98 s (24 atoms, 960 k-points) to 4.8 min (72 atoms, 60 k-points, cell with vacuum) on 16 vCPUs (AMD EPYC), summing to 8.8 min.", "r²SCAN single point (24 atoms, 784 k-points, spin-polarised): 5 s on one H100 GPU.", "r²SCAN relaxation in a fixed cell, 2 runs (spin-polarised, cell with vacuum, 5 steps): 1.8 min (48 atoms, 40 k-points) and 2.4 min (72 atoms, 25 k-points) on 16 vCPUs (AMD EPYC).", "r²SCAN single point, 2 runs (spin-polarised, cell with vacuum): 3.3 min (72 atoms, 56 k-points) and 4.2 min (48 atoms, 96 k-points) on 16 vCPUs (AMD EPYC).", "Together these used 8.1 vCPU-hours and 5 s of an H100.", "These runs were for 3 cuts of its faces together."]}}